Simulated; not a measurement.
{"material": "amorphous Hf₀.₆Al₀.₄O₁.₈ on Si", "family": "amorphous insulators on silicon, germanium and other cubic channels", "design": {"channel": "Si", "host": "Hf", "guest": "Al", "share": 0.4, "nitrogen": 0}, "what": "one cell of amorphous Hf₀.₆Al₀.₄O₁.₈", "formula": "Al16Hf24O72", "method": "Quenched from the melt with the learned potential PET-MAD, which also gave the vibrations, and relaxed with its cell in r²SCAN (our DFT code). The gap with vibrations is from one snapshot, so its difference from the gap at rest is noisy. A gap is at Γ. It passes over one filled level for every 20 anions, and up to as many empty ones that are spread over fewer than ten atoms. The optical permittivity is from r²SCAN in VASP.", "check_against_measurements": {"summary": "This method failed its check, against internal photoemission from one group on 12 channels and photoemission from seven groups on silicon. Between channels, a change in the insulator's conduction edge over the channel's valence edge was 0.68 eV off (root mean square), where 0.5 was allowed and predicting no change gives 0.70. A change of insulator was 0.69 eV off for electrons, against 0.64, and 0.87 for holes, against 0.92. Without silica, both were about twice as far off as predicting no change. Against internal photoemission, the conduction edges of insulators other than silica lay 0.5 eV too low on silicon, on average, and 0.5 eV too high on germanium. Barriers for holes were 0.7 eV too high on average, and Al₂O₃'s and HfO₂'s on silicon 0.9 to 2.3 eV too high. Nine of the alloy channels weren't compared, SiGe among them. The channel's gap, which the barrier for electrons subtracts, is unchecked, as are the density, the permittivity and the bonds.", "properties": {}}, "caveats": ["By our own rule, a cell is partly crystallised if its cations' strongest Bragg peak is over half a perfect crystal's. Glassy ones have 0.15 to 0.4 of it, and some lie between.", "The hybrid's gaps of these glasses can miss those of real films by about 2 eV either way. Silica's is 9.9 eV against a measured 8.9 (Afanas'ev and Stesmans, 2000)."], "quench_ps": 14.1, "partly_crystallised": false, "density_g_cm3": 6.97, "optical_permittivity_zz": 3.605, "gap_ev": {"r2scan": 4.773, "hse06": 5.857, "dielectric_dependent_pbe0": 6.876, "dielectric_dependent_pbe0_with_vibrations": 6.692}, "cations": {"Al": {"anions_around": 4.562, "median_bond_angstrom": 1.815}, "Hf": {"anions_around": 6.417, "median_bond_angstrom": 2.117}}, "largest_force_left_ev_angstrom": 0.037, "structure_from_learned_potential": {"lattice_angstrom": [[11.218, 0.0, 0.0], [0.0, 11.218, 0.0], [0.0, 0.0, 11.218]], "sites_fractional": [["O", 0.656, 0.8506, 0.1542], ["Al", 0.067, 0.8012, 0.8631], ["Al", 0.7346, 0.1323, 0.0358], ["Al", 0.0672, 0.7168, 0.0972], ["Hf", 0.3331, 0.5955, 0.0071], ["O", 0.6465, 0.2787, 0.0581], ["O", 0.9982, 0.1859, 0.2129], ["O", 0.6865, 0.1102, 0.1898], ["Hf", 0.7829, 0.5877, 0.1682], ["O", 0.0949, 0.1349, 0.9082], ["O", 0.6288, 0.5271, 0.2131], ["Hf", 0.6408, 0.2016, 0.7802], ["Al", 0.504, 0.8559, 0.1273], ["O", 0.4845, 0.0907, 0.7547], ["O", 0.2999, 0.9647, 0.8871], ["O", 0.3227, 0.4377, 0.6391], ["O", 0.6591, 0.5374, 0.51], ["O", 0.0941, 0.9105, 0.7454], ["O", 0.0143, 0.7877, 0.4761], ["Al", 0.8927, 0.2927, 0.6586], ["Hf", 0.3123, 0.7465, 0.3415], ["Hf", 0.0097, 0.5903, 0.4502], ["Al", 0.1736, 0.5087, 0.26], ["Al", 0.4691, 0.8296, 0.5956], ["O", 0.4691, 0.2134, 0.5175], ["O", 0.4668, 0.2971, 0.8929], ["Hf", 0.3782, 0.2837, 0.3878], ["O", 0.3146, 0.6146, 0.1882], ["O", 0.7637, 0.3214, 0.3103], ["Al", 0.9973, 0.4676, 0.039], ["O", 0.1706, 0.6262, 0.3728], ["Hf", 0.9435, 0.8205, 0.6537], ["O", 0.8273, 0.9848, 0.0597], ["O", 0.5029, 0.2983, 0.2369], ["O", 0.0366, 0.4443, 0.3358], ["O", 0.0484, 0.6902, 0.7447], ["Hf", 0.493, 0.9621, 0.8783], ["O", 0.6838, 0.1262, 0.6319], ["Hf", 0.7268, 0.9856, 0.5321], ["O", 0.7074, 0.6569, 0.001], ["Hf", 0.7426, 0.6971, 0.4837], ["O", 0.8911, 0.645, 0.5843], ["Hf", 0.4588, 0.501, 0.2485], ["Hf", 0.4317, 0.434, 0.7818], ["O", 0.4578, 0.4412, 0.4219], ["O", 0.0997, 0.5572, 0.1234], ["O", 0.4442, 0.9991, 0.0677], ["O", 0.742, 0.5983, 0.7635], ["Hf", 0.2599, 0.8808, 0.0508], ["Hf", 0.1736, 0.3359, 0.6292], ["O", 0.7324, 0.8522, 0.3874], ["O", 0.086, 0.0559, 0.4235], ["O", 0.9094, 0.7223, 0.1057], ["O", 0.0678, 0.337, 0.9909], ["O", 0.1512, 0.7957, 0.2065], ["Hf", 0.2338, 0.2862, 0.9424], ["O", 0.4676, 0.6565, 0.3457], ["O", 0.6397, 0.0842, 0.919], ["O", 0.8239, 0.4264, 0.6437], ["O", 0.3567, 0.736, 0.5287], ["O", 0.9067, 0.9929, 0.5951], ["O", 0.4804, 0.8246, 0.7534], ["O", 0.3764, 0.8583, 0.2165], ["O", 0.3445, 0.2233, 0.0719], ["O", 0.8841, 0.1838, 0.005], ["O", 0.2441, 0.9069, 0.4013], ["O", 0.4707, 0.577, 0.8957], ["Al", 0.4572, 0.0876, 0.5998], ["Hf", 0.006, 0.0622, 0.083], ["Hf", 0.9302, 0.2973, 0.3263], ["O", 0.2824, 0.4008, 0.2765], ["O", 0.9346, 0.2487, 0.5103], ["O", 0.8318, 0.2242, 0.7872], ["O", 0.9008, 0.8213, 0.8464], ["O", 0.3016, 0.04, 0.5992], ["O", 0.2574, 0.2427, 0.7721], ["Al", 0.4876, 0.3084, 0.0513], ["Hf", 0.773, 0.9639, 0.2513], ["Hf", 0.4742, 0.5873, 0.5209], ["Hf", 0.7959, 0.8179, 0.9904], ["O", 0.8781, 0.4482, 0.1357], ["O", 0.428, 0.4535, 0.0764], ["O", 0.5258, 0.5702, 0.6938], ["O", 0.1985, 0.0342, 0.1258], ["O", 0.5992, 0.3662, 0.721], ["O", 0.2244, 0.2443, 0.4836], ["O", 0.0684, 0.8872, 0.0047], ["O", 0.5312, 0.9636, 0.5405], ["O", 0.421, 0.7743, 0.0112], ["O", 0.6412, 0.8521, 0.9006], ["Al", 0.6805, 0.4895, 0.6599], ["Al", 0.994, 0.1047, 0.5371], ["Al", 0.3409, 0.0938, 0.162], ["Hf", 0.196, 0.055, 0.7573], ["O", 0.5783, 0.7365, 0.5393], ["O", 0.0663, 0.4835, 0.5858], ["O", 0.9549, 0.9509, 0.2321], ["O", 0.9527, 0.5397, 0.9116], ["O", 0.0149, 0.3479, 0.7556], ["O", 0.767, 0.8271, 0.6198], ["Al", 0.9687, 0.2446, 0.885], ["Al", 0.6558, 0.2647, 0.2192], ["O", 0.0838, 0.1532, 0.6548], ["O", 0.7982, 0.0702, 0.3948], ["Al", 0.245, 0.0659, 0.4466], ["Hf", 0.6031, 0.6826, 0.839], ["Hf", 0.9436, 0.539, 0.7393], ["Hf", 0.074, 0.8904, 0.3478], ["O", 0.2713, 0.4569, 0.8985], ["O", 0.1828, 0.7167, 0.97], ["O", 0.8534, 0.6238, 0.3449], ["O", 0.3354, 0.1159, 0.3177]]}, "structure_after_r2scan": {"lattice_angstrom": [[10.758, 0.065, 0.238], [0.065, 11.753, -0.22], [0.238, -0.22, 11.066]], "sites_fractional": [["O", 0.6646, 0.8518, 0.1687], ["Al", 0.0717, 0.8099, 0.8617], ["Al", 0.7443, 0.12, 0.0198], ["Al", 0.0678, 0.693, 0.1023], ["Hf", 0.3275, 0.5847, 0.0064], ["O", 0.6592, 0.2705, 0.037], ["O", 0.0097, 0.1888, 0.2084], ["O", 0.6902, 0.1189, 0.1789], ["Hf", 0.7748, 0.5877, 0.1624], ["O", 0.1447, 0.1393, 0.925], ["O", 0.6207, 0.5058, 0.1831], ["Hf", 0.6375, 0.2225, 0.7956], ["Al", 0.5198, 0.8375, 0.1034], ["O", 0.4196, 0.0815, 0.7714], ["O", 0.2963, 0.9367, 0.8932], ["O", 0.3384, 0.4721, 0.6299], ["O", 0.6599, 0.5505, 0.5105], ["O", 0.1026, 0.9133, 0.7439], ["O", 0.0103, 0.7914, 0.4697], ["Al", 0.8909, 0.3154, 0.6574], ["Hf", 0.3119, 0.7346, 0.3388], ["Hf", 0.0011, 0.5918, 0.4483], ["Al", 0.1691, 0.4984, 0.2587], ["Al", 0.4576, 0.8281, 0.597], ["O", 0.4527, 0.2127, 0.5262], ["O", 0.4738, 0.3004, 0.8868], ["Hf", 0.3732, 0.2821, 0.3944], ["O", 0.3139, 0.6002, 0.1882], ["O", 0.7794, 0.3179, 0.3016], ["Al", 0.002, 0.463, 0.0195], ["O", 0.1661, 0.6178, 0.3675], ["Hf", 0.9427, 0.8301, 0.6547], ["O", 0.8296, 0.9856, 0.0588], ["O", 0.5086, 0.2983, 0.2256], ["O", 0.0259, 0.4422, 0.3372], ["O", 0.0517, 0.7046, 0.7401], ["Hf", 0.488, 0.9627, 0.8767], ["O", 0.6312, 0.1194, 0.6533], ["Hf", 0.7165, 0.9888, 0.5422], ["O", 0.7003, 0.6663, 0.0105], ["Hf", 0.7399, 0.7134, 0.4831], ["O", 0.886, 0.6602, 0.587], ["Hf", 0.4507, 0.4839, 0.2456], ["Hf", 0.4389, 0.441, 0.7775], ["O", 0.4618, 0.4329, 0.4197], ["O", 0.1051, 0.5428, 0.1175], ["O", 0.4437, 0.9768, 0.0687], ["O", 0.7451, 0.6024, 0.7734], ["Hf", 0.2603, 0.8661, 0.058], ["Hf", 0.1852, 0.3751, 0.638], ["O", 0.7426, 0.8659, 0.3965], ["O", 0.0933, 0.0554, 0.4406], ["O", 0.9093, 0.7214, 0.1086], ["O", 0.0727, 0.335, 0.9709], ["O", 0.1418, 0.7855, 0.2093], ["Hf", 0.2563, 0.2944, 0.9416], ["O", 0.4635, 0.6344, 0.3467], ["O", 0.6373, 0.0821, 0.9047], ["O", 0.8354, 0.4458, 0.6267], ["O", 0.3432, 0.7353, 0.5307], ["O", 0.9016, 0.9963, 0.5961], ["O", 0.4905, 0.8251, 0.7546], ["O", 0.3899, 0.8261, 0.2074], ["O", 0.3611, 0.1983, 0.061], ["O", 0.9039, 0.1594, 0.9726], ["O", 0.2482, 0.8985, 0.3903], ["O", 0.4908, 0.5523, 0.9148], ["Al", 0.4589, 0.0937, 0.6123], ["Hf", 0.0184, 0.0608, 0.0779], ["Hf", 0.945, 0.2869, 0.3405], ["O", 0.2763, 0.3925, 0.2812], ["O", 0.9367, 0.2371, 0.5231], ["O", 0.8222, 0.2431, 0.7781], ["O", 0.8957, 0.828, 0.8491], ["O", 0.2912, 0.0488, 0.5916], ["O", 0.2682, 0.2756, 0.7625], ["Al", 0.4909, 0.2983, 0.0528], ["Hf", 0.7637, 0.9782, 0.257], ["Hf", 0.468, 0.5828, 0.5225], ["Hf", 0.7992, 0.8201, 0.0051], ["O", 0.8696, 0.4576, 0.1107], ["O", 0.3882, 0.422, 0.0701], ["O", 0.5254, 0.5832, 0.7026], ["O", 0.202, 0.0167, 0.1445], ["O", 0.6099, 0.377, 0.7117], ["O", 0.2073, 0.2829, 0.4913], ["O", 0.0727, 0.899, 0.9994], ["O", 0.5165, 0.9599, 0.5472], ["O", 0.4229, 0.7479, 0.9981], ["O", 0.6233, 0.851, 0.939], ["Al", 0.6851, 0.5044, 0.6578], ["Al", 0.0039, 0.1069, 0.5692], ["Al", 0.346, 0.0848, 0.1581], ["Hf", 0.2147, 0.0478, 0.7694], ["O", 0.5665, 0.7382, 0.5268], ["O", 0.0726, 0.5096, 0.5889], ["O", 0.9515, 0.9672, 0.2384], ["O", 0.9759, 0.5563, 0.9088], ["O", 0.0178, 0.3591, 0.7463], ["O", 0.7573, 0.836, 0.6277], ["Al", 0.9967, 0.2285, 0.8562], ["Al", 0.6709, 0.2689, 0.204], ["O", 0.0587, 0.1428, 0.7137], ["O", 0.7588, 0.082, 0.4043], ["Al", 0.2594, 0.0421, 0.4379], ["Hf", 0.5912, 0.6847, 0.8555], ["Hf", 0.9443, 0.5607, 0.7389], ["Hf", 0.0676, 0.8971, 0.348], ["O", 0.269, 0.4676, 0.8821], ["O", 0.1773, 0.7135, 0.9749], ["O", 0.845, 0.6275, 0.3395], ["O", 0.3423, 0.1148, 0.3181]]}, "run_times": ["r²SCAN and HSE06 on the channel's crystal in our DFT code (8 atoms): 26 s on 16 vCPUs (Intel Xeon).", "melt, quench and vibrations of the glass with PET-MAD, 6 runs (112 atoms): 1,629 to 2,533 s each on 4 vCPUs (AMD EPYC).", "r²SCAN relaxation of the glass in our DFT code, 6 runs (112 atoms): 223 to 724 s each on 16 vCPUs (AMD EPYC, Intel Xeon).", "levels of the glass in our DFT code, once with HSE06 and twice with dielectric-dependent PBE0, 6 runs (112 atoms): 414 to 774 s each on 16 vCPUs (AMD EPYC, Intel Xeon).", "melt and quench of the insulator on the channel with PET-MAD, 10 runs (216 atoms): 553 to 1,271 s each on 16 vCPUs (AMD EPYC, Intel Xeon).", "r²SCAN relaxation of the stack in our DFT code, 10 runs (216 atoms): 105 to 468 s each on 16 vCPUs (AMD EPYC, Intel Xeon)."]}